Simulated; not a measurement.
{"step": "Sc(N(CH3)2)2* + H* → Sc(N(CH3)2)* + HN(CH3)2*", "face": "Al₃Sc(111)", "about": "Part of a network of reactions for the thermal atomic layer deposition of Al3Sc on itself. The slab was cut from the crystal at rev-vdW-DF2's lattice (a = 4.094 Å), and is 7.3 Å thick, with its lowest 50% of atoms held and Al and Sc outermost. In rev-vdW-DF2 it had the lowest surface energy of 9 endings of 5 low-index faces that aren't polar, each in its smallest cell, at chemical potentials midway between those of the film's equilibria with its two neighbouring solids. In rev-vdW-DF2's tests of this slab with Cl, CO and an adatom, a finer k-mesh than the energies' moved an energy of adsorption by up to 0.03 eV (2.3%), a wider cell (where the site was the same) by 0.04 eV (2.8%), and more held layers by 0.11 eV (7.6%), where the percentages are of those energies' mean size.", "method": "Plane-wave PAW DFT in our DFT code. rev-vdW-DF2 made the structures and vibrations, from starts that learned potentials proposed, and r²SCAN+rVV10, optB88-vdW and RPBE are single points on those structures. optB88-vdW is close kin to rev-vdW-DF2, so their agreement shows little, and RPBE has no dispersion, so it binds large fragments too weakly. A star marks what is adsorbed. Each fragment is alone in its cell on a clean face, where a film that grows is crowded and rough. Energies are electronic, with no zero-point energy unless they say so. The slab is Al48Sc16, with its lowest 32 atoms held, in a cell of 1.16 nm² by 27.5 Å, with a dipole correction. Its k-mesh is 2×2 shifted for structures and 3×3 shifted for energies, which are extrapolated from a Gaussian smearing of 0.2 eV. Each energy had a search for lower electronic states. rev-vdW-DF2's also tested for a magnet, and the other methods have spin only where it found one. Wavenumbers are with the slab held still, so by the reduced mass the stretch of a bond to one of its atoms is too low, by up to about half where that atom is much the lighter. Reactants and products are each at their lowest found, and apart, from runs that aren't among those timed here. Atoms count as bonded within 1.22 times the sum of their covalent radii plus 0.1 Å, and hollows of different stacking aren't told apart.", "search": "The learned potential PET-MAD began 18 scans and 40 guesses with the bonds half made, and refined the lowest, which it also tried at 24 other places. Another learned potential climbed from 32 copies of the lowest tops. DFT tried 3 of the lowest paths, and a lower one may exist. Moves between sites and conformers are taken to be faster than the step. One calculator jumped between all these structures, which is the likely cause of any warning on its trajectory's energy.", "known_errors": ["Against 15 barriers of small molecules on Ru, Rh, Ir and NiAl, derived from measurements (three are those of functionals that match molecular beams, one of them RPBE), the mean absolute error was 0.41 eV (46% of the mean size) in rev-vdW-DF2, 0.50 (55%) in r²SCAN+rVV10, 0.35 (39%) in optB88-vdW and 0.16 (18%) in RPBE. On average rev-vdW-DF2 put the 7 from the gas 0.56 eV (77%) too low, the 5 splittings on the surface 0.29 eV (31%) too low and the 3 recombinations 0.28 eV (22%) too high. In rev-vdW-DF2, 29 differences between them of over 0.2 eV (0.87 on average) were 58% off, and 86% had the right sign. So rev-vdW-DF2 missed our pass mark (0.2 eV and 25%, with differences under 50% off and 85% right in sign). RPBE met it. Trends between faces are barely tested. No measured case had a halogen, a precursor or a large ligand, or was on Mo or a silicide.", "In all 26 whole reactions that were checked against tabulated enthalpies (of metal halides, carbonyls and RuO₄), all four methods put the way from the gaseous precursor to the film too far uphill, by a mean 1.6 to 1.9 eV a molecule (47% to 57% of the mean size). Their spread doesn't show this error, and how it's shared among the steps is unknown.", "A random 162 steps were searched again on PET-MAD alone, about three times as hard and from another seed. In rev-vdW-DF2 its top was over 0.1 eV lower (about 14% of a typical barrier) in 24, and that much higher in 11. Only 10 of the lower ones were converged saddles that lead to the products, and those were at most 0.5 eV lower.", "As a test of the program alone, VASP made r²SCAN+rVV10 single points on the same structures for 1099 steps of smaller fragments without spin. Its barriers differed from our DFT code's by a mean 0.004 eV (0.6% of their mean size), and by at most 0.03."], "outcome": "The top is a saddle that was converged on DFT's forces, with a negative curvature along its mode. DFT relaxations from its two sides gave the structures before and after it. Those could stop at 0.05 eV/Å, so either may be a shelf and no true minimum. It's the highest point of a path of several stages, not all of which DFT followed.", "top_above_the_reactants_eV": {"r²SCAN+rVV10": 1.37, "optB88-vdW": 1.37, "RPBE": 0.92}, "reaction_energy_eV": {"rev-vdW-DF2": 0.7, "r²SCAN+rVV10": 0.72, "optB88-vdW": 0.78, "RPBE": 0.45, "range": "0.33 eV, 50% of their mean size (0.08 eV without RPBE)", "signs": "agree"}, "rates": {"about": "By transition-state theory, at kT/h over the highest in free energy of the top and the two sides, with no tunnelling, diffusion or count of equivalent paths. Where two fragments meet, a constant is per site, and is to be multiplied by both coverages. The adsorbate's atoms vibrate harmonically on a rigid slab, with imaginary modes and those under 50 cm⁻¹ raised to that, which understates the entropy of what is loosely bound.", "°C": [200, 300, 400], "forward": {"rev-vdW-DF2_zero_point_change_to_the_top_eV": 0.01, "rev-vdW-DF2_prefactor_over_the_top_at_300_°C_per_s": "1.9e+14", "log10_rate_constant_per_s": {"rev-vdW-DF2": [0.4, 2.9, 4.6], "r²SCAN+rVV10": [-0.5, 2.2, 4.0], "optB88-vdW": [-0.5, 2.2, 4.0], "RPBE": [4.3, 6.1, 7.3], "range": [4.8, 3.9, 3.3], "range_without_RPBE": [0.9, 0.7, 0.6]}}, "backward": {"rev-vdW-DF2_zero_point_change_to_the_top_eV": -0.21, "rev-vdW-DF2_prefactor_over_the_top_at_300_°C_per_s": "4.3e+13", "log10_rate_constant_per_s": {"rev-vdW-DF2": [9.4, 10.2, 10.8], "r²SCAN+rVV10": [8.9, 9.8, 10.4], "optB88-vdW": [9.5, 10.3, 10.8], "RPBE": [10.7, 11.3, 11.7], "range": [1.8, 1.5, 1.3], "range_without_RPBE": [0.6, 0.5, 0.4]}}}, "in_rev-vdW-DF2": {"apart": {"Sc(N(CH3)2)2*": "Sc to 3 Al and 2 Sc; N to 1 Sc (×2)", "H*": "H to 2 Al and 1 Sc", "Sc(N(CH3)2)*": "Sc to 3 Al and 1 Sc; N to 1 Sc", "HN(CH3)2*": "N to 1 Sc"}, "along_the_path": {"before": {"eV_against_the_top_on_the_structures_mesh": -1.08, "parting_Sc1–N6_Å": 2.15, "forming_N6–H20_Å": 2.85, "bonded": "Sc to 3 Al and 1 Sc; N to 1 Sc; H to 2 Al and 1 Sc"}, "top": {"eV_against_the_top_on_the_structures_mesh": 0.0, "parting_Sc1–N6_Å": 2.22, "forming_N6–H20_Å": 1.41, "bonded": "Sc to 2 Al and 1 Sc; N to 1 Sc; H to 1 Sc"}, "after": {"eV_against_the_top_on_the_structures_mesh": -0.71, "parting_Sc1–N6_Å": 2.31, "forming_N6–H20_Å": 1.04, "bonded": "Sc to 3 Al"}}, "at_the_top": {"bonds_to_the_slab_Å": {"Sc1–Al(s)": [2.84, 2.86], "Sc1–Sc(s)": [3.18], "N6–Sc(s)": [2.48], "H20–Sc(s)": [2.0]}, "own_bonds_Å": {"Sc1–C2": 2.69, "Sc1–N6": 2.22, "C2–N6": 1.47, "N6–C7": 1.48, "Sc1–C11": 2.66, "Sc1–N15": 1.98, "C11–N15": 1.45, "N15–C16": 1.44}, "bader_charge_e": 0.29, "bader_charges_e": {"Sc1": 1.57, "C2": 0.27, "N6": -1.09, "C7": 0.29, "C11": 0.31, "N15": -1.17, "C16": 0.37}, "work_function_eV": {"clean": 4.43, "with_it": 3.51}, "d_band_centre_of_the_bonded_atoms_when_clean_eV": 1.95, "largest_move_of_a_slab_atom_Å": 0.19, "wavenumbers_cm-1": "1228i 37 41 55 65 84 93 136 151 161 170 181 193 199 212 238 265 316 318 441 468 533 854 872 907 1013 1054 1058 1075 1105 1106 1122 1164 1176 1233 1373 1374 1381 1396 1409 1424 1428 1428 1433 1440 1448 1471 1474 2747 2757 2843 2849 2871 2881 2884 2891 2963 2982 2992 3006", "structure_Å": "Sc1 0.00 0.00 2.23; C2 1.53 -2.03 3.09; H3 1.38 -2.07 4.18; H4 2.02 -1.06 2.83; H5 2.28 -2.79 2.79; N6 0.26 -2.20 2.37; C7 -0.73 -2.92 3.20; H8 -0.85 -2.41 4.16; H9 -1.70 -2.94 2.67; H10 -0.42 -3.96 3.38; C11 -1.84 0.57 4.07; H12 -2.29 1.57 4.24; H13 -2.22 0.24 3.07; H14 -2.27 -0.13 4.82; N15 -0.39 0.59 4.08; C16 0.18 1.01 5.34; H17 -0.12 2.04 5.61; H18 -0.14 0.35 6.17; H19 1.28 0.98 5.29; H20 0.61 -3.23 1.47; Sc(s) 0.02 -2.16 -0.10; Al(s) 1.56 0.32 -0.15; Al(s) -1.52 0.32 -0.15"}}, "run_times": ["a search for a fragment's poses with the learned potential PET-MAD (83 atoms): 855 s on 16 vCPUs (AMD EPYC).", "a search for a step's saddles with the learned potential PET-MAD (84 atoms): 2,279 s on 16 vCPUs (AMD EPYC).", "rev-vdW-DF2 search for a saddle and its ends in our DFT code, with the learned potential PET-MAD choosing the steps (84 atoms): 1,710 s on 16 vCPUs (AMD EPYC).", "rev-vdW-DF2 relaxation of a slab in our DFT code (64 atoms): 17 s on 16 vCPUs (AMD EPYC).", "rev-vdW-DF2 single point on a slab in our DFT code, with a search for lower electronic states, 3 runs (64 to 84 atoms): 16 to 152 s each on 16 vCPUs (AMD EPYC).", "r²SCAN+rVV10 single point on a slab in our DFT code, with a search for lower electronic states, 2 runs (64 to 84 atoms): 87 to 109 s each on 16 vCPUs (AMD EPYC).", "optB88-vdW single point on a slab in our DFT code, with a search for lower electronic states, 2 runs (64 to 84 atoms): 23 to 69 s each on 16 vCPUs (AMD EPYC).", "RPBE single point on a slab in our DFT code, with a search for lower electronic states, 2 runs (64 to 84 atoms): 19 to 33 s each on 16 vCPUs (AMD EPYC).", "searches for saddles and their ends with a learned potential, and not DFT (84 atoms): 26 s on one shared H100.", "rev-vdW-DF2 force constants of an adsorbate by finite differences in our DFT code, 4 runs (84 atoms): 361 to 498 s each on 16 vCPUs (AMD EPYC)."]}